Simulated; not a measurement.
{"formula": "BaAgP3O9", "space_group": "P2_12_12_1", "property": "point defect", "of": {"defect": "C on O's site", "site": ["O", "4a", 0.0766, 0.4021, 0.7732]}, "method": {"name": "HSE06 supercell at one k-point, with the atoms held where r²SCAN left them after a search in PBEsol, and corrected for its size, with a higher spin's energy counted from its closed shell's by a second code", "program": "VASP 6.6.1, with our DFT code for the band gap and the permittivities, our DFT code for the energy of a higher spin against its closed shell, and pydefect 0.10.1 for the correction", "known_error": "Only two deep acceptors' levels were checked, which were 0.06 and 0.13 eV deeper than measured. None of those checks against measurement had a state whose energy was counted from its closed shell's by a second code, as one is here."}, "notes": ["The remaining notes are on the crystal's structure and ground state.", "r²SCAN puts Cu's and Ag's filled d levels too high, so such a compound's gap is typically 0.8 to 1.5 eV too narrow, and can close."], "caution": "Some of these results are doubtful; see the notes after them.", "values": {"host_band_gap_eV": 5.13, "stable_charges": [0, -1, -2], "further_charges_may_be_stable": true, "transition_levels": [{"charges": "0/-1", "above_valence_band_eV": 1.64, "below_conduction_band_eV": 3.48}, {"charges": "-1/-2", "above_valence_band_eV": 3.44, "below_conduction_band_eV": 1.69}]}, "structure": {"cell": {"a": 5.91, "b": 11.113, "c": 12.358}, "sites": [["Ag", "4a", 0.1029, 0.0166, 0.3665], ["Ba", "4a", 0.0958, 0.3904, 0.4187], ["P", "4a", 0.0896, 0.2956, 0.6854], ["P", "4a", 0.1055, 0.6537, 0.6432], ["P", "4a", 0.1113, 0.9138, 0.6317], ["O", "4a", -0.0075, 0.0627, 0.9308], ["O", "4a", 0.0139, 1.001, 0.5526], ["O", "4a", 0.0837, 0.1797, 0.763], ["O", "4a", 0.0766, 0.4021, 0.7732], ["O", "4a", 0.1062, 0.7815, 0.5806], ["O", "4a", 0.1154, 0.7979, 0.886], ["O", "4a", 0.1633, 0.0587, 0.1796], ["O", "4a", 0.1733, 0.3673, 0.1978], ["O", "4a", 0.1886, 0.6994, 0.1287]], "relaxed_in": "r²SCAN", "starting_structure": "a measured one from the Crystallography Open Database"}, "ground_state": {"method": "r²SCAN", "program": "our DFT code", "energy_above_hull_meV_per_atom": 0, "magnetic_order": "none"}, "notes_on_the_results": {"notes": ["Charges from 0 to −2 were calculated, in a supercell of 112 atoms whose images lie 11.8 Å apart. There, at one mean-value k-point, away from Γ, VASP relaxed eleven defect structures with PBEsol, and then, with r²SCAN, the best at each charge that the defect held. A relaxation stops, often at its first step in the second functional, once it is predicted to gain under 4 meV more in the first or 8 meV in the second, and that gain is counted. One that runs out of steps may have up to 50 meV left. The size correction (after Kumagai and Oba) uses a static permittivity of 6.3 to 7.2 by axis. Of three sites it is on the one that is lowest at a charge of −2, by 1.63 and 1.80 eV in PBEsol. Its other charges were started only there, and on another site its levels may differ. Of the nine sites that O has, only three were calculated.", "VASP then ran HSE06 on three of the defect's structures and on the perfect cell, with the atoms held. Those are the states that were stable in r²SCAN or might become so, and the hybrid hasn't tested any other charge. The valence-band top is the perfect cell's highest level, moved by r²SCAN's step from its k-point to the true top, and the gap of 5.1 eV is HSE06's by our DFT code.", "As the Fermi level rises through the gap, the defect's charge goes from 0 to −1, then −2. (0/−1) lies 1.64 eV above the valence-band top and 3.48 eV below the conduction-band bottom. (−1/−2) lies 3.44 eV above the valence-band top and 1.69 eV below the conduction-band bottom. No positive state was found to be stable in the gap.", "At a charge of −2, it has 2 P at 1.65 Å, where O had 2 P at 1.61 Å, and lies 0.3 Å off the site. At a charge of −1, with one unpaired electron and 72% of the atoms' spin on one C, it has 2 P at 1.72 Å, where O had 2 P at 1.61 Å. At a charge of 0, with two unpaired electrons and 56% of the atoms' spin on one C, it has 2 P at 1.73 Å and 1 Ag at 2.37 Å, where O had 2 P at 1.61 Å, and lies 0.7 Å off the site.", "Where a closed shell's last filled and first empty orbitals lay close in energy and were at least partly localised, our DFT code relaxed it in r²SCAN both without spin and as a triplet. For the charge of 0, where they lay 0.69 eV apart, the triplet was then relaxed in VASP too, and there it lies 0.07 eV lower than the closed shell, and so takes its place. So the spin at 0 is unsure in r²SCAN. Our DFT code then ran HSE06 on both spins, each held at its own structure in r²SCAN. The higher spin's energy is VASP's for the closed shell plus our DFT code's difference, and its atoms' spins are our DFT code's, by Hirshfeld's partition. In HSE06 the triplet at 0 is 0.21 eV lower than the closed shell, and takes its place. No state with opposed spins and no net moment was sought.", "No run was made at a positive charge, since the search stops where PBEsol shows no level of the defect's own for more holes, so such a state isn't ruled out.", "Each charge's spin was chosen at a k-point that splits degenerate levels, and in PBEsol unless another came close there or a triplet was run as above, so a higher one may be the true one. Only the nearest neighbours are listed, so longer bonds may be left out.", "HSE06 often makes so wide a gap too narrow, by a few tenths of an eV or, in the widest, by over 2 eV, so levels may lie further from one edge or both than is given, and one just inside the true gap may be missed."]}, "run_times": {"this_property": ["Our DFT code, r²SCAN single point (56 atoms, 12 k-points): 60 s on 4 vCPUs (AMD EPYC).", "Our DFT code, HSE06 single point with band energies (56 atoms, 8 k-points, bands at 1 k-point): 4.8 min on 32 vCPUs (AMD EPYC).", "Our DFT code, r²SCAN single point with band energies (56 atoms, 45 k-points, bands at 4 k-points): 41 s on 16 vCPUs (AMD EPYC).", "Our DFT code, r²SCAN DFPT Γ-point phonons, permittivity and Born charges with their ground state (56 atoms, 12 k-points, further k-points of its own for the field's response): 6.8 min on 16 vCPUs (AMD EPYC).", "pydefect, finite-size charge corrections, 12 runs: 2 to 3 s each on 4 vCPUs, summing to 31 s.", "Our DFT code, r²SCAN relaxation of a supercell's atoms, to compare its spins, 2 runs (112 atoms, 1 k-point): 5.2 min (4 steps) and 23 min (spin-polarised, 7 steps) on 4 vCPUs (Intel Xeon).", "Our DFT code, HSE06 single point of a supercell, to compare its spins, 2 runs (112 atoms, 1 k-point): 13 min (spin-polarised) and 16 min on 4 vCPUs (Intel Xeon).", "Its runs, timed or not, include those on the perfect crystal, and the semilocal search for the defect's structures."]}}